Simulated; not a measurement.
{"series": "recombinative desorption, as the cover of the other sites changes (reaction: H* + Cl* → HCl(g); crystal: Si; face: (001)-2×1; at the two atoms of one dimer (Si–H and Ge–Cl))", "what_changes": "the cover of the other sites", "about": "These values are gathered from the members' own records, and the series may have further members that aren't given here. A pair of members is compared in the methods that have both. The methods disagree on it if two put it in opposite orders, each by more than any stated margin, and it's otherwise too close to tell if one is within that margin. Signs are counted likewise. A percentage is null where the mean size is within the margin. Agreement between methods doesn't show that they're right.", "quantities": [{"quantity": "the largest rise on the whole way from the reactants to the products, any desorption included, in eV", "methods_and_checks": [{"for": ["H"], "about": "Plane-wave PAW DFT on slabs in the DFT code, with no zero-point terms. A learned potential proposed the structures, r²SCAN+rVV10 converged them, and any other method is a single point on those. This sort of step missed our check against measurements. Against 6 measured barriers to the desorption of H₂ from Si, Ge and diamond, and of HCl and HBr from Ge, with zero-point terms added and the lowest of our mechanisms for each, r²SCAN+rVV10 was off by 0.33 eV on average (15% of their mean size), and too high in 4. On the same structures the error was 0.34 eV (15%) in HSE06-D3(BJ), 0.43 eV (19%) in rev-vdW-DF2, 0.49 eV (21%) in RPBE. Of 8 differences over 0.3 eV between those cases, r²SCAN+rVV10 had the right sign in 8, and was off by 0.63 eV (39%) on average. Most of the references rest on desorption peaks with an assumed prefactor, and are uncertain by about 15%. The largest misses, on diamond, are each for one mechanism. RPBE has no dispersion term, so can put a state that dispersion binds, as it does a large adsorbed molecule, far too high. The methods' agreement is therefore also counted without it. A value “on a cluster” is a hybrid's on the slab, corrected to the named method on a cluster that is cut from it, and so isn't independent of that hybrid's."}, {"for": ["none"], "about": "Plane-wave PAW DFT on slabs in the DFT code, with no zero-point terms. A learned potential proposed the structures, r²SCAN+rVV10 converged them, and any other method is a single point on those. This sort of step missed our check against measurements. Against 6 measured barriers to the desorption of H₂ from Si, Ge and diamond, and of HCl and HBr from Ge, with zero-point terms added and the lowest of our mechanisms for each, r²SCAN+rVV10 was off by 0.33 eV on average (15% of their mean size), and too high in 4. On the same structures the error was 0.34 eV (15%) in HSE06-D3(BJ), 0.43 eV (19%) in rev-vdW-DF2, 0.49 eV (21%) in RPBE. Of 8 differences over 0.3 eV between those cases, r²SCAN+rVV10 had the right sign in 8, and was off by 0.63 eV (39%) on average. Most of the references rest on desorption peaks with an assumed prefactor, and are uncertain by about 15%. The largest misses, on diamond, are each for one mechanism. RPBE has no dispersion term, so can put a state that dispersion binds, as it does a large adsorbed molecule, far too high. The methods' agreement is therefore also counted without it."}], "members": [{"member": "H", "note": "No saddle was found.", "r²SCAN+rVV10": 2.51, "CCSD(T) on a cluster": 2.46, "HSE06-D3(BJ)": 2.48, "rev-vdW-DF2": 2.23, "RPBE": 1.91, "ωB97M-V on a cluster": 2.55}, {"member": "none", "note": "No saddle was found.", "r²SCAN+rVV10": 2.31, "HSE06-D3(BJ)": 2.25, "rev-vdW-DF2": 2.02, "RPBE": 1.68}], "agreement": {"margin": 0.03, "all methods but CCSD(T) on a cluster and RPBE and ωB97M-V on a cluster": {"on_each_member's_sign": {"agree": 2, "disagree": 0}, "on_each_pair's_order": {"agree": 1, "disagree": 0}}, "all methods": {"on_each_member's_sign": {"agree": 2, "disagree": 0}, "on_each_pair's_order": {"agree": 1, "disagree": 0}}, "HSE06-D3(BJ) against r²SCAN+rVV10": {"on_each_member's_sign": {"agree": 2, "disagree": 0}, "on_each_pair's_order": {"agree": 1, "disagree": 0}, "mean_difference": -0.045, "mean_absolute_difference_as_percent_of_the_mean_size": 1.9, "mean_absolute_difference_in_changes_between_members_as_percent_of_their_mean_size": 15.0}, "rev-vdW-DF2 against r²SCAN+rVV10": {"on_each_member's_sign": {"agree": 2, "disagree": 0}, "on_each_pair's_order": {"agree": 1, "disagree": 0}, "mean_difference": -0.285, "mean_absolute_difference_as_percent_of_the_mean_size": 11.8, "mean_absolute_difference_in_changes_between_members_as_percent_of_their_mean_size": 5.0}, "RPBE against r²SCAN+rVV10": {"on_each_member's_sign": {"agree": 2, "disagree": 0}, "on_each_pair's_order": {"agree": 1, "disagree": 0}, "mean_difference": -0.615, "mean_absolute_difference_as_percent_of_the_mean_size": 25.5, "mean_absolute_difference_in_changes_between_members_as_percent_of_their_mean_size": 15.0}}}, {"quantity": "the reaction energy, in eV", "methods_and_checks": [{"for": ["H"], "about": "Plane-wave PAW DFT on slabs in the DFT code, with no zero-point terms. A learned potential proposed the structures, r²SCAN+rVV10 converged them, and any other method is a single point on those. This sort of step missed our check against measurements. Against 6 measured barriers to the desorption of H₂ from Si, Ge and diamond, and of HCl and HBr from Ge, with zero-point terms added and the lowest of our mechanisms for each, r²SCAN+rVV10 was off by 0.33 eV on average (15% of their mean size), and too high in 4. On the same structures the error was 0.34 eV (15%) in HSE06-D3(BJ), 0.43 eV (19%) in rev-vdW-DF2, 0.49 eV (21%) in RPBE. Of 8 differences over 0.3 eV between those cases, r²SCAN+rVV10 had the right sign in 8, and was off by 0.63 eV (39%) on average. Most of the references rest on desorption peaks with an assumed prefactor, and are uncertain by about 15%. The largest misses, on diamond, are each for one mechanism. RPBE has no dispersion term, so can put a state that dispersion binds, as it does a large adsorbed molecule, far too high. The methods' agreement is therefore also counted without it. A value “on a cluster” is a hybrid's on the slab, corrected to the named method on a cluster that is cut from it, and so isn't independent of that hybrid's."}, {"for": ["none"], "about": "Plane-wave PAW DFT on slabs in the DFT code, with no zero-point terms. A learned potential proposed the structures, r²SCAN+rVV10 converged them, and any other method is a single point on those. This sort of step missed our check against measurements. Against 6 measured barriers to the desorption of H₂ from Si, Ge and diamond, and of HCl and HBr from Ge, with zero-point terms added and the lowest of our mechanisms for each, r²SCAN+rVV10 was off by 0.33 eV on average (15% of their mean size), and too high in 4. On the same structures the error was 0.34 eV (15%) in HSE06-D3(BJ), 0.43 eV (19%) in rev-vdW-DF2, 0.49 eV (21%) in RPBE. Of 8 differences over 0.3 eV between those cases, r²SCAN+rVV10 had the right sign in 8, and was off by 0.63 eV (39%) on average. Most of the references rest on desorption peaks with an assumed prefactor, and are uncertain by about 15%. The largest misses, on diamond, are each for one mechanism. RPBE has no dispersion term, so can put a state that dispersion binds, as it does a large adsorbed molecule, far too high. The methods' agreement is therefore also counted without it."}], "members": [{"member": "H", "r²SCAN+rVV10": 2.51, "CCSD(T) on a cluster": 2.46, "HSE06-D3(BJ)": 2.48, "rev-vdW-DF2": 2.23, "RPBE": 1.91, "ωB97M-V on a cluster": 2.55}, {"member": "none", "r²SCAN+rVV10": 2.31, "HSE06-D3(BJ)": 2.25, "rev-vdW-DF2": 2.02, "RPBE": 1.68}], "agreement": {"margin": 0.03, "all methods but CCSD(T) on a cluster and RPBE and ωB97M-V on a cluster": {"on_each_member's_sign": {"agree": 2, "disagree": 0}, "on_each_pair's_order": {"agree": 1, "disagree": 0}}, "all methods": {"on_each_member's_sign": {"agree": 2, "disagree": 0}, "on_each_pair's_order": {"agree": 1, "disagree": 0}}, "HSE06-D3(BJ) against r²SCAN+rVV10": {"on_each_member's_sign": {"agree": 2, "disagree": 0}, "on_each_pair's_order": {"agree": 1, "disagree": 0}, "mean_difference": -0.045, "mean_absolute_difference_as_percent_of_the_mean_size": 1.9, "mean_absolute_difference_in_changes_between_members_as_percent_of_their_mean_size": 15.0}, "rev-vdW-DF2 against r²SCAN+rVV10": {"on_each_member's_sign": {"agree": 2, "disagree": 0}, "on_each_pair's_order": {"agree": 1, "disagree": 0}, "mean_difference": -0.285, "mean_absolute_difference_as_percent_of_the_mean_size": 11.8, "mean_absolute_difference_in_changes_between_members_as_percent_of_their_mean_size": 5.0}, "RPBE against r²SCAN+rVV10": {"on_each_member's_sign": {"agree": 2, "disagree": 0}, "on_each_pair's_order": {"agree": 1, "disagree": 0}, "mean_difference": -0.615, "mean_absolute_difference_as_percent_of_the_mean_size": 25.5, "mean_absolute_difference_in_changes_between_members_as_percent_of_their_mean_size": 15.0}}}]}